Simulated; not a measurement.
{"formula": "Ni3V2O8", "space_group": "Cmce", "property": "electric field gradients and quadrupole couplings", "method": {"name": "r²SCAN+U (U = 2.4 eV on Ni and 1 eV on V)", "program": "our DFT code", "known_error": "In our tests on 74 crystals, none a known magnet or with a U, 83 quadrupole couplings lay typically 10% from the measured ones, but small ones can be far off, and in four salts with nearly degenerate d orbitals Fe's Mössbauer splittings were mostly 1.6 to 3 times too large."}, "notes": ["The gradients are for atoms at rest. Vzz is the tensor's principal value of largest size. A coupling is the size of eQVzz/h, for the isotope's tabulated quadrupole moment Q (Stone, IAEA, INDC(NDS)-0833, 2021). A site's number counts its element's sites in the structure's order.", "The remaining notes are on the crystal's structure and ground state.", "In our tests on oxides of divalent Mn or Ni, the gap in r²SCAN with a U was mostly too narrow, by up to 1.8 eV.", "r²SCAN+U can choose the wrong magnetic order, or give one to a crystal that really has none."], "caution": "Some of these results are doubtful; see the notes after them.", "values": {"sites": {"Ni1": {"Vzz_1e21_V_per_m2": -2.92, "asymmetry": 0.12, "isotope": "61Ni", "quadrupole_coupling_size_MHz": 11.4, "highest_NQR_line_MHz": 5.73}, "Ni2": {"Vzz_1e21_V_per_m2": -0.68, "asymmetry": 0.94, "isotope": "61Ni", "quadrupole_coupling_size_MHz": 2.65, "highest_NQR_line_MHz": 1.51}, "V": {"Vzz_1e21_V_per_m2": -2.06, "asymmetry": 0.66, "Vzz_axis": "at 64° to its shortest bond (to O)", "isotope": "51V", "quadrupole_coupling_size_MHz": 2.58, "highest_NQR_line_MHz": 0.528}, "O1": {"Vzz_1e21_V_per_m2": 3.84, "asymmetry": 0.19, "isotope": "17O", "quadrupole_coupling_size_MHz": 2.38, "highest_NQR_line_MHz": 0.708}, "O2": {"Vzz_1e21_V_per_m2": 3.38, "asymmetry": 0.75, "isotope": "17O", "quadrupole_coupling_size_MHz": 2.09, "highest_NQR_line_MHz": 0.577}, "O3": {"Vzz_1e21_V_per_m2": -3.85, "asymmetry": 0.78, "isotope": "17O", "quadrupole_coupling_size_MHz": 2.38, "highest_NQR_line_MHz": 0.653}}}, "structure": {"cell": {"a": 5.92, "b": 11.402, "c": 8.237}, "sites": [["Ni", "4a", 0, 0, 0], ["Ni", "8e", 0.25, 0.1304, 0.25], ["V", "8f", 0, 0.124, 0.6188], ["O", "8f", 0, -0.0004, 0.2459], ["O", "8f", 0, 0.2489, 0.2298], ["O", "16g", 0.2338, 0.1187, 0.4992]], "relaxed_in": "r²SCAN+U (U = 2.4 eV on Ni and 1 eV on V)", "starting_structure": "a measured one from the Crystallography Open Database"}, "ground_state": {"method": "r²SCAN+U", "program": "our DFT code", "energy_above_hull_meV_per_atom": 0, "magnetic_order": "ferrimagnetic", "kind_of_order_is_decided_in_this_method": false}, "notes_on_the_results": {"notes": ["By Löwdin's projections, V's d orbitals hold 3.21 electrons, and dxy + dx²−y² − (dxz + dyz)/2 − dz² is −0.08, with z along the axis of Vzz. These counts move charge from anions to cations, so they compare only between sites with like neighbours, and to about 0.03 electron. A positive imbalance makes Vzz more positive, but uneven p orbitals, which aren't counted, often outweigh it.", "The gradient at Ni1 and Ni2 is less sure than the known error says. In our repeats of gradients over 0.3 × 10²¹ V/m² that passed our other checks, our DFT code's and VASP's sizes differed by over a quarter at 17 of 48 sites of Ni and 12 of 44 of Ir, against 4% of all others.", "The gradients are those of the magnetic state, whose order, uneven filling of the orbitals or slight distortion can give a site a gradient or an asymmetry that the structure's symmetry forbids. Where it makes a site's atoms differ, the largest is given. Vzz runs from −0.68 to −0.63 at Ni2. An NQR line leaves out the hyperfine field of that order, which would split it.", "Where the asymmetry is near 1, Vzz's sign and axis say little.", "The remaining notes are on the crystal's structure and ground state.", "The magnetic order is undecided, since the lowest states are too close to rank with confidence.", "The gap depends on the order: in r²SCAN+U and on the same k-points, another state, with opposed spins and no net moment, has a gap that is 0.07 eV wider."]}, "run_times": {"this_property": ["Our DFT code, r²SCAN+U single point with electric field gradients (26 atoms, 160 k-points, spin-polarised): 92 s on 16 vCPUs (AMD EPYC).", "Our DFT code, r²SCAN+U single point (26 atoms, 160 k-points, spin-polarised): 1.8 min on 16 vCPUs (AMD EPYC).", "Together these used 54 vCPU-minutes."]}}